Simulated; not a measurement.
{"formula": "Ba2PdHfO6", "space_group": "Fm-3m", "property": "infrared spectrum", "method": {"name": "r²SCAN, from the harmonic vibrations at Γ and the Born charges", "program": "dft", "known_error": "In our tests of r²SCAN on 200 measured infrared and Raman lines of 41 crystals, half of the frequencies were within 1.6% and nine in ten within 7%, soft ones worst, but no intensity was compared with a measurement."}, "notes": ["By symmetry, the optical modes are A1g + Eg + 2T2g, seen in Raman spectra alone; 4T1u, seen in infrared spectra alone; and T1g + T2u, seen in neither.", "Only a few kinds of bond are examined in naming a mode's motion, so it may also stretch others.", "The lines are at their harmonic, transverse frequencies. Stability away from Γ wasn't calculated. Intensities are areas, averaged over directions and for a mole of the formula as it's written. A relative one has the largest as 100, and is null where symmetry forbids the line. Only the main shares of the kinetic energy are given.", "The values leave out spin–orbit coupling.", "The remaining notes are on the crystal's structure and ground state.", "In our tests on compounds of Rh, Ir, Pd, Pt or Au with oxygen or a halogen, the gap in r²SCAN was typically 30 to 50% narrower than HSE06's, which may itself be too wide."], "values": {"infrared_active_lines": 4, "strongest_line_cm-1": 523, "its_intensity_km_per_mol": 8131, "total_intensity_km_per_mol": 13378, "highest_polar_longitudinal_frequency_cm-1": 693, "lines": [{"frequency_cm-1": 123, "symmetry": "T2g", "relative_intensity": null, "raman_active": true, "kinetic_energy": "Ba 100%"}, {"frequency_cm-1": 132, "symmetry": "T1g", "relative_intensity": null, "raman_active": false, "kinetic_energy": "O 100%"}, {"frequency_cm-1": 133, "symmetry": "T1u", "relative_intensity": 4, "raman_active": false, "kinetic_energy": "Ba 58%, Hf 22%"}, {"frequency_cm-1": 211, "symmetry": "T1u", "relative_intensity": 39, "raman_active": false, "kinetic_energy": "Hf 50%, O 28%, Pd 22%"}, {"frequency_cm-1": 285, "symmetry": "T2u", "relative_intensity": null, "raman_active": false, "kinetic_energy": "O 100%"}, {"frequency_cm-1": 344, "symmetry": "T1u", "relative_intensity": 21, "raman_active": false, "kinetic_energy": "O 58%, Pd 42%"}, {"frequency_cm-1": 351, "symmetry": "T2g", "relative_intensity": null, "raman_active": true, "kinetic_energy": "O 100%"}, {"frequency_cm-1": 523, "symmetry": "T1u", "relative_intensity": 100, "raman_active": false, "kinetic_energy": "O 92%", "motion": "stretches Pd–O and Hf–O"}, {"frequency_cm-1": 642, "symmetry": "Eg", "relative_intensity": null, "raman_active": true, "kinetic_energy": "O 100%", "motion": "stretches Hf–O and Pd–O"}, {"frequency_cm-1": 756, "symmetry": "A1g", "relative_intensity": null, "raman_active": true, "kinetic_energy": "O 100%", "motion": "stretches Hf–O and Pd–O"}]}, "structure": {"cell": {"a": 8.168}, "sites": [["Ba", "8c", 0.25, 0.25, 0.25], ["Pd", "4a", 0, 0, 0], ["Hf", "4b", 0.5, 0.5, 0.5], ["O", "24e", 0.2469, 0, 0]], "relaxed_in": "r²SCAN", "starting_structure": "a calculated one from the Alexandria database"}, "ground_state": {"method": "r²SCAN", "program": "dft", "energy_above_hull_meV_per_atom": 25, "magnetic_order": "none"}, "notes_on_the_results": {"notes": ["The Born charges, as means over directions and each element's atoms, are 2.76 for Ba, 3.83 for Pd, 7.51 for Hf and −2.81 for O. A line's dipole needn't follow from the mean Born charges, since their principal values run from −5.17 to −1.63 for O. A flat surface's strongest phonon polariton, at which the permittivity is −1, lies at 670 cm⁻¹."]}, "run_times": {"this_property": ["r²SCAN DFPT Γ-point phonons, permittivity and Born charges with their ground state (10 atoms, 5×5×5 k-mesh, 7×7×7 k-mesh for the density and further k-points of its own for the field's response): 55 s on 16 vCPUs (Intel Xeon)."]}}